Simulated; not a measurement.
{"formula": "RbCdRuBr6", "space_group": "C2", "property": "effective masses", "method": {"name": "r²SCAN+rVV10 without spin–orbit coupling or phonons, as the bare bands' conductivity masses, averaged over each edge's carriers at 300 K", "program": "The DFT code and BoltzTraP2 26.3.1"}, "notes": ["A carrier's mass is the harmonic mean over directions.", "The distance to the next band is the least at one k-point, among the states within 0.1 eV of the edge.", "A density-of-states mass is that of one band with both spins which would hold as many carriers.", "The moments are held in their order, which a real crystal may have lost at 300 K. Another order, even of nearly the same energy, can halve or double a heavy mass.", "Values are capped at 50 mₑ. A heavier mass is only rough, and the interpolation's noise can make it far too light.", "Coordinates of k are in the reciprocal axes of the conventional cell.", "The remaining notes are on the crystal's structure and ground state.", "Without a U, the gap in r²SCAN+rVV10 of a compound with moments on an open d shell can be several times too narrow.", "r²SCAN+rVV10 can choose the wrong magnetic order, or give one to a crystal that really has none."], "caution": "Some of these results are doubtful; see the notes after them.", "values": {"electron_mass_mₑ": 25, "electron_masses_by_direction_mₑ": {"at 28° from [101]": 17, "at 16° from [10−1]": 23, "along b": "over 50"}, "electron_density_of_states_mass_mₑ": 9.0, "effective_density_of_conduction_states_at_300_K_per_cm3": 6.8e+20, "conduction_bottom_at": "zone-boundary point k = (0.5, 0.5, −0.5)", "distance_to_the_next_conduction_band_of_its_spin_eV": 0.0, "distance_to_the_conduction_bottom_of_the_other_spin_eV": 1.03, "hole_mass_mₑ": 7.6, "hole_masses_by_direction_mₑ": {"at 2° from c": 4.4, "along b": 11, "at 2° from the normal to the bc plane": 14}, "hole_density_of_states_mass_mₑ": 5.9, "effective_density_of_valence_states_at_300_K_per_cm3": 3.6e+20, "valence_top_at": "near k = (0.49, 0, −0.48)", "distance_to_the_next_valence_band_of_its_spin_eV": 0.01, "distance_to_the_valence_top_of_the_other_spin_eV": 0.33}, "structure": {"cell": {"a": 15.837, "b": 11.573, "c": 7.03, "beta": 113.97}, "sites": [["Rb", "2a", 0, 0, 0], ["Rb", "2b", 0, 0.4253, 0.5], ["Cd", "4c", 0.2434, 0.7881, 0.6983], ["Ru", "4c", 0.2462, 0.1281, 0.7838], ["Br", "4c", 0.1391, 0.253, 0.8816], ["Br", "4c", 0.1399, 0.152, 0.4076], ["Br", "4c", 0.1492, 0.9594, 0.7942], ["Br", "4c", 0.1499, 0.4867, 0.2854], ["Br", "4c", 0.1499, 0.626, 0.8312], ["Br", "4c", 0.158, 0.7898, 0.27]], "relaxed_in": "r²SCAN+rVV10", "starting_structure": "a calculated one from the Alexandria database"}, "ground_state": {"method": "r²SCAN+rVV10", "program": "dft", "energy_above_hull_meV_per_atom": 60, "magnetic_order": "ferromagnetic", "kind_of_order_is_decided_in_this_method": false}, "notes_on_the_results": {"notes": ["Electrons, whose edge lies at the zone-boundary point k = (0.5, 0.5, −0.5): 16.8 mₑ at 28° from [101], 23.4 at 16° from [10−1] and 55 along b, with a harmonic mean of 24.9. Their density-of-states mass, that of one band with both spins which would hold as many carriers as all their valleys do, is 9.05 mₑ. At the edge's own wavevector, the next band of its spin lies 0.06 eV higher. Among the states within 0.1 eV of the edge, that vertical distance falls to zero. The other spin's edge lies about 1.03 eV higher.", "The gap of these bands, 0.58 eV, is well under HSE06's, 1.97, so their edges may be other states than the real ones, or have other shapes.", "The remaining notes are on the crystal's structure and ground state.", "The crystal's relaxation began in space group P312 with 9 atoms in the primitive cell, and didn't keep that symmetry.", "The ground state leaves out spin–orbit coupling, which is strong on Ru, and can change or remove the moments, and with them the order and any gap."], "on_the_method": {"known_error": "We have no test on magnets or on bands as narrow as its electrons' and holes', whose masses depend strongly on the functional, and whose real carriers often hop as small polarons."}}, "run_times": {"this_property": ["r²SCAN+rVV10 single point with band energies, 6 runs (18 atoms, 75 k-points, spin-polarised): from 46 s (bands at 1 k-point) to 6.4 min (bands at 320 k-points) on 16 vCPUs (Intel Xeon), summing to 18 min.", "BoltzTraP2, band interpolation and Boltzmann transport (18 atoms, 10 bands, 272 irreducible k-points): 4 s on 4 vCPUs (Intel Xeon).", "Together these used 4.7 vCPU-hours."]}}